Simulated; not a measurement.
{"material": "amorphous Co₅₀Fe₃₆B₁₄", "nominal_atomic_percent": {"B": 14.0, "Co": 50.0, "Fe": 36.0}, "how_its_cells_were_made": "The learned potential PET-OMat-S 1.0 cooled 4 melts of about 100 atoms (starting temperature 2700 to 2800 K) at 74 to 76 K/ps, with its pressure corrected to DFT's, to 45% of their starting temperature, and then to 300 K in a few ps. VASP, in r²SCAN at one k-point, with collinear spin from a ferromagnetic start, then relaxed each glass's atoms and volume at 0 K. So fast a quench leaves more disorder than a real glass has, and the composition may really crystallise or unmix.", "cell": "Number 4 of 4. One cell's values scatter about the glass's.", "atoms_in_the_cell": {"B": 14, "Co": 50, "Fe": 36}, "structure": {"method": "A learned potential's quench, relaxed in r²SCAN by VASP.", "cubic_cell_side_angstrom": 10.175, "positions_angstrom": {"B": [[1.95, 4.86, 1.03], [7.63, 7.42, 5.4], [6.7, 4.12, 1.55], [6.07, 4.21, 5.6], [0.26, 0.06, 1.39], [2.9, 2.81, 8.46], [4.29, 1.01, 0.59], [2.52, 8.18, 0.6], [2.65, 7.42, 3.64], [4.16, 9.98, 8.11], [9.61, 2.93, 4.44], [1.3, 8.32, 6.42], [7.58, 0.03, 2.91], [1.33, 5.35, 5.62]], "Co": [[4.85, 8.13, 7.63], [0.64, 6.05, 2.34], [6.82, 2.29, 6.99], [4.61, 1.72, 8.78], [9.18, 2.15, 6.51], [7.81, 8.47, 1.65], [9.02, 3.61, 8.81], [2.47, 0.75, 8.65], [9.51, 9.52, 3.18], [3.65, 4.39, 9.57], [10.0, 4.49, 0.72], [6.41, 1.09, 10.13], [3.52, 4.2, 2.12], [0.87, 2.3, 7.9], [9.95, 8.26, 7.87], [6.46, 3.41, 9.08], [5.21, 7.77, 1.75], [0.78, 0.08, 6.92], [5.9, 9.94, 1.71], [2.94, 2.79, 3.86], [7.68, 3.28, 4.76], [3.02, 9.55, 6.52], [9.88, 4.94, 4.4], [5.21, 2.94, 0.84], [4.27, 1.59, 2.49], [5.19, 5.4, 0.95], [6.33, 9.82, 8.36], [1.6, 6.44, 9.9], [5.81, 5.75, 8.53], [2.99, 6.58, 1.82], [0.27, 2.05, 0.48], [1.27, 3.28, 5.28], [0.82, 7.1, 4.7], [5.72, 0.22, 3.98], [8.33, 1.45, 8.9], [8.47, 0.44, 1.04], [7.58, 5.16, 0.01], [6.77, 8.2, 3.74], [1.27, 8.41, 2.35], [4.34, 9.36, 9.99], [2.26, 5.29, 3.82], [3.37, 0.63, 4.51], [1.6, 0.93, 2.72], [4.64, 6.39, 3.64], [0.13, 0.21, 9.22], [1.74, 9.22, 4.54], [6.66, 9.06, 5.97], [7.28, 5.62, 4.58], [0.36, 8.37, 0.2], [9.15, 6.42, 6.19]], "Fe": [[7.92, 0.85, 4.83], [5.16, 0.57, 6.42], [9.25, 1.73, 2.8], [1.15, 6.4, 7.42], [2.63, 2.54, 0.62], [4.84, 3.74, 7.35], [3.59, 6.07, 7.82], [9.05, 6.72, 0.98], [3.52, 9.28, 2.52], [2.29, 8.48, 8.51], [10.01, 4.36, 6.88], [1.26, 4.25, 9.13], [6.51, 7.5, 9.96], [8.93, 7.06, 3.52], [2.95, 6.99, 5.75], [9.38, 8.79, 5.46], [0.9, 3.44, 2.65], [3.0, 1.94, 6.45], [6.78, 2.08, 2.65], [8.52, 4.32, 2.64], [0.46, 1.09, 4.81], [7.5, 4.74, 7.12], [5.22, 2.37, 4.91], [4.06, 7.03, 9.88], [5.6, 6.37, 6.08], [8.09, 2.84, 0.67], [8.32, 8.99, 9.49], [6.92, 6.2, 2.25], [2.21, 0.04, 0.64], [2.37, 4.28, 7.09], [3.92, 4.57, 5.27], [8.43, 10.14, 7.19], [7.51, 7.55, 7.57], [9.33, 6.05, 8.78], [5.64, 4.16, 3.34], [4.49, 8.56, 4.81]]}}, "density": {"method": "The volume that VASP's r²SCAN gave after the learned potential's quench.", "known_error": "Against 31 measured amorphous metals it was 3% high on average, and its root-mean-square error in a change was 9%.", "g_per_cm3": 8.05}}